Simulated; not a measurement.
{"formula": "RhPd14Pt", "space_group": "Amm2", "property": "relaxed structure and formation energy", "method": {"name": "r²SCAN", "program": "dft", "known_error": "On alloys and other crystals with few anions or none in our tests, it missed measured formation enthalpies by 0.05 eV per atom and volumes by 1.5% on average. Its competing phases and elements may have used any of our builds. Put on one zero, their energies agreed within 0.13 meV per atom in nine of ten, but about one magnetic run in fifty ended in another state."}, "notes": ["A learned potential took the relaxation's first steps, and DFT finished it. No distortion of lower symmetry was looked for, except any that an order of spins or orbitals brings, so the crystal may be unstable against one.", "The values with spin–orbit coupling rest on a further run, with no atom moved and the spins started along c. All the others leave it out.", "The hull is built from a list of measured and predicted phases of these elements, in the same method. Most of those were relaxed by a learned potential and then loosely by DFT, which in a few left the potential's cell as it was.", "In our tests the cohesive energies of 22 transition metals missed by 0.4 eV per atom on average, and a compound carries its elements' errors in proportion.", "The states at the Fermi level are averaged over about 0.1 eV.", "A label such as Pd1 counts that element's sites, in the structure's order.", "The formation energy is relative to fcc Rh, fcc Pd (ferromagnetic in r²SCAN, unlike the real metal; the moments lower that metal by about 10 meV per Pd atom) and fcc Pt.", "Our list of phases has no other structure of this formula, so none was compared.", "The magnetic orders were compared without spin–orbit coupling, which is strong on Rh, and can change which is lowest.", "r²SCAN can give a metal moments that are too large, or that the real one lacks, and can choose the wrong order."], "values": {"formation_energy_eV_per_atom": 0.019, "energy_above_hull_meV_per_atom": 26, "cohesive_energy_eV_per_atom": 4.26, "band_gap_eV": 0.0, "states_at_fermi_level_per_eV_per_atom": 1.19, "unenhanced_sommerfeld_coefficient_mJ_per_K2_per_mol_of_atoms": 2.81, "density_g_per_cm3": 12.39, "volume_Å3_per_atom": 14.97, "magnetic_order": "ferromagnetic", "kind_of_order_is_decided_in_this_method": true, "net_moment_μB_per_formula_unit": 7.98, "formation_energy_with_spin_orbit_eV_per_atom": 0.018, "band_gap_with_spin_orbit_eV": 0.0, "states_at_fermi_level_with_spin_orbit_per_eV_per_atom": 1.28, "dimensions_of_bonding": 3, "is_polar": true, "nearest_neighbours_Å": {"Pd–Pd": 2.75, "Rh–Pd": 2.75, "Pd–Pt": 2.76}, "neighbours": {"Rh": "10 Pd (4 at 2.75, 4 at 2.76 and 2 at 2.77 Å) and 2 Pt at 2.76 Å [anticuboctahedron]", "Pd1, Pd2 and Pd6": "12 Pd at 2.76 to 2.79 Å [anticuboctahedron]", "Pd3": "11 Pd at 2.75 to 2.78 Å and 1 Rh at 2.76 Å [cuboctahedron]", "Pd4": "11 Pd (6 at 2.76, 3 at 2.77 and 2 at 2.78 Å) and 1 Pt at 2.78 Å [cuboctahedron]", "Pd5": "8 Pd (4 at 2.76, 2 at 2.77 and 2 at 2.78 Å), 2 Rh at 2.76 and 2.77 Å and 2 Pt at 2.76 and 2.77 Å [anticuboctahedron]", "Pd7": "10 Pd at 2.75 to 2.79 Å, 1 Rh at 2.75 Å and 1 Pt at 2.76 Å [cuboctahedron]", "Pt": "10 Pd (6 at 2.76, 2 at 2.77 and 2 at 2.78 Å) and 2 Rh at 2.76 Å [anticuboctahedron]"}, "lowest_mixture_of_other_formulas": [{"formula": "Pd7Pt", "space_group": "Fm-3m", "share_of_atoms": 0.5, "formation_energy_eV_per_atom": -0.015, "structure_is_from": "Alexandria"}, {"formula": "Pd", "share_of_atoms": 0.438}, {"formula": "Rh", "share_of_atoms": 0.062}], "energy_above_that_mixture_meV_per_atom": 26}, "structure": {"cell": {"a": 9.069, "b": 5.52, "c": 9.569}, "sites": [["Rh", "2a", 0, 0, 0], ["Pd", "2b", 0.5, 0, 0.1671], ["Pd", "2b", 0.5, 0, 0.6671], ["Pd", "4c", 0.249, 0, 0.8347], ["Pd", "4c", 0.2508, 0, 0.3339], ["Pd", "4d", 0, 0.25, 0.2506], ["Pd", "4e", 0.5, 0.2499, 0.9173], ["Pd", "8f", 0.2475, 0.249, 0.0833], ["Pt", "2a", 0, 0, 0.5]], "relaxed_in": "r²SCAN", "before_relaxation": {"source": "a calculated one from the Alexandria database", "space_group": "Amm2", "cell": {"a": 9.168, "b": 5.558, "c": 9.628}, "sites": [["Rh", "2a", 0, 0, 0], ["Pd", "2b", 0.5, 0, 0.1667], ["Pd", "2b", 0.5, 0, 0.6667], ["Pd", "4c", 0.2493, 0, 0.8342], ["Pd", "4c", 0.2507, 0, 0.3336], ["Pd", "4d", 0, 0.25, 0.2505], ["Pd", "4e", 0.5, 0.2499, 0.9168], ["Pd", "8f", 0.2481, 0.2493, 0.0831], ["Pt", "2a", 0, 0, 0.5001]]}}, "run_times": {"relaxation_and_ground_state": ["The learned potential PET-MAD, first guess at the structure, which DFT may not use (16 atoms): 12 s on 4 vCPUs (Intel Xeon).", "r²SCAN single point, 2 runs (16 atoms): 46 s (180 k-points, light settings) and 59 s (48 k-points, spin-polarised) on 4 vCPUs (Intel Xeon).", "r²SCAN single point, 14 runs (spin-polarised): from 38 s (16 atoms, 192 k-points, light settings) to 7.4 min (64 atoms, 48 k-points, light settings) on 16 vCPUs (Intel Xeon), summing to 34 min.", "r²SCAN relaxation, 2 runs (16 atoms, spin-polarised): 1.7 min (180 k-points, 5 steps) and 3.9 min (1,008 k-points, 4 steps) on 16 vCPUs (Intel Xeon).", "r²SCAN single point, 3 runs (32 atoms, spin-polarised, light settings): from 1.7 min (96 k-points) to 3.2 min (90 k-points) on 16 vCPUs (Intel Xeon), summing to 6.9 min.", "r²SCAN single point with band energies (16 atoms, 1,008 k-points, bands at 188 k-points, spin-polarised): 3.1 min on 16 vCPUs (Intel Xeon).", "r²SCAN single point with density of states (16 atoms, 108 k-points, 864-point k-mesh for the density of states, spin-polarised): 2.1 min on 16 vCPUs (Intel Xeon).", "r²SCAN+SOC single point with density of states (16 atoms, 108 k-points, 864-point k-mesh for the density of states): 4.1 min on 16 vCPUs (Intel Xeon).", "Together these used 15 vCPU-hours."]}}